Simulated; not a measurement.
{"formula": "ZnGa2Se4", "space_group": "I-4", "property": "surface energy and band edges", "of": {"face": "(1 0 3)", "terminations": ["Se, with Ga at 0.43 Å beneath it as cut", "Se, with Zn at 0.41 Å beneath it as cut"]}, "method": {"name": "r²SCAN on a slab", "program": "dft"}, "notes": ["The cut breaks 5.4 Ga–Se (2.42 Å) and 1.8 Zn–Se (2.47 Å) bonds per nm², for the two new faces together.", "The slab's two sides differ, so its energy and stress are their means, and any pair of numbers is in the order of the terminations.", "The slab is bare and stoichiometric. A learned potential (PET-OMat) chose its cut.", "The remaining notes are on the crystal's structure and ground state.", "The gap in r²SCAN is typically 20 to 30% too narrow, by our tests."], "caution": "Some of these results are doubtful; see the notes after them.", "values": {"mean_surface_energy_J_per_m2": null, "ionisation_energy_eV": null, "electron_affinity_eV": null}, "structure": {"cell": {"a": 5.569, "c": 10.929}, "sites": [["Zn", "2a", 0, 0, 0], ["Ga", "2b", 0, 0, 0.5], ["Ga", "2c", 0, 0.5, 0.25], ["Se", "8g", 0.2362, 0.257, 0.6322]], "relaxed_in": "r²SCAN", "starting_structure": "a calculated one from the Materials Project", "slab": {"atoms": 42, "thickness_A": 18.3, "surface_cell": {"a": 5.57, "b": 10.36, "gamma": 105.6}}}, "ground_state": {"method": "r²SCAN", "program": "dft", "energy_above_hull_meV_per_atom": 0, "magnetic_order": "none"}, "notes_on_the_results": {"notes": ["As cut, the slab has an electric field inside, from a polar cut or from charge that passes between its sides, and it wasn't relaxed. Another termination of this face needn't have one. Such a field tilts a slab's levels, and makes its energy depend on its thickness. So its figures are unreliable, and none is given as a value."], "on_the_method": {"known_error": "None applies, since it gives no value."}}, "run_times": {"this_property": ["The learned potential PET-OMat, first guess at the structure, which DFT may not use (7 atoms): 9 s on 4 vCPUs (AMD EPYC).", "The learned potential PET-OMat, screening and relaxations of candidate slabs, 5 runs (at most 128 atoms): from 57 s (1 face) to 4.2 min (13 faces) on 16 vCPUs (AMD EPYC), summing to 9.0 min.", "r²SCAN single point, 23 runs: from 16 s (42 atoms, 3 k-points, cell with vacuum) to 3.4 min (35 atoms, 90 k-points, cell with vacuum) on 16 vCPUs (AMD EPYC), summing to 26 min.", "r²SCAN single point, 9 runs: from 10 s (7 atoms, 63 k-points) to 71 s (28 atoms, 8 k-points, cell with vacuum) on 4 vCPUs (AMD EPYC), summing to 4.1 min.", "r²SCAN relaxation in a fixed cell, 8 runs (6 k-points, cell with vacuum): from 23 s (28 atoms, 6 steps) to 2.5 min (84 atoms, 5 steps) on 16 vCPUs (AMD EPYC), summing to 11 min.", "r²SCAN single point with band energies, 4 runs (cell with vacuum): from 74 s (42 atoms, 8 k-points, bands at 18 k-points) to 4.7 min (84 atoms, 6 k-points, bands at 17 k-points) on 16 vCPUs (AMD EPYC), summing to 12 min.", "r²SCAN single point with band energies (7 atoms, 4×4×4 k-mesh, bands at 1 k-point): 10 s on 4 vCPUs (AMD EPYC).", "HSE06 single point with band energies (7 atoms, 4×4×4 k-mesh, bands at 2 k-points): 33 s on 16 vCPUs (AMD EPYC).", "HSE06 single point, 3 runs (cell with vacuum): from 9.8 min (28 atoms, 6 k-points) to 21 min (56 atoms, 2 k-points) on 16 vCPUs (AMD EPYC), summing to 43 min.", "HSE06 single point (56 atoms, 4 k-points, cell with vacuum): 52 min on 32 vCPUs (AMD EPYC).", "Together these used 55 vCPU-hours.", "These runs were for 8 cuts of its faces together."]}}